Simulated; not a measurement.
{"formula": "PdAuF4", "space_group": "C2/c", "property": "lattice thermal conductivity", "of": {"temperature_K": 300}, "method": {"name": "harmonic phonons by finite displacements in r²SCAN", "program": "Our DFT code for the forces and phonopy 4.13 for the interpolation, with our own scripts for the force constants and sums", "known_error": "In our tests of r²SCAN, 11 of 136 crystals with a measured structure had an imaginary mode, and in 7 crystals whose lowest mode was at 20i to 73i cm⁻¹, VASP's lay within 9 cm⁻¹ of it."}, "notes": ["The electrons are smeared by 0.15 eV, which weakens any anomaly that comes from the Fermi surface.", "The k-points can move a metal's low modes far: in our tests a denser mesh raised one by half in one metal, and made a large imaginary one real in another.", "The spectrum is that of this magnetic state, and weak moments that the real metal lacks could hide an instability.", "Wavevectors q are in the reciprocal axes of the conventional cell. After ≡ comes the shortest equivalent one.", "The values leave out spin–orbit coupling.", "The remaining notes are on the crystal's structure and ground state.", "Without a U, r²SCAN can turn an insulating oxide or halide with moments into a metal.", "r²SCAN can give a metal moments that are too large, or that the real one lacks, and can choose the wrong order."], "caution": "Some of these results are doubtful; see the notes after them.", "values": {"conductivity_W_per_m_K": null}, "structure": {"cell": {"a": 7.008, "b": 12.857, "c": 5.419, "beta": 128.07}, "sites": [["Pd", "4e", 0, 0.3109, 0.25], ["Au", "4a", 0, 0, 0], ["F", "8f", 0.1842, 0.4237, 0.2124], ["F", "8f", 0.1992, 0.1993, 0.249]], "relaxed_in": "r²SCAN", "starting_structure": "a calculated one from the Alexandria database"}, "ground_state": {"method": "r²SCAN", "program": "our DFT code", "energy_above_hull_meV_per_atom": 95, "magnetic_order": "antiferromagnetic"}, "notes_on_the_results": {"notes": ["No conductivity was calculated, since the Boltzmann equation needs every phonon to be real.", "The imaginary modes weren't calculated again with more k-points, although too few can make one where the bands are steep.", "There are imaginary modes at 6 of the 6 wavevectors that were calculated. The lowest calculated mode is 216i cm⁻¹ at the zone-boundary point q = (1, 0, 0) ≡ (0, 1, 0). It has 99% of its kinetic energy on F. F moves furthest. So in r²SCAN the crystal would distort at 0 K, but that functional can invent such a mode in a magnetic metal. In our test it gave a stable ferromagnet (hcp Co) a mode of about 250i cm⁻¹ in two codes, where PBEsol has a real one at 266 cm⁻¹."]}, "run_times": {"this_property": ["Our DFT code, r²SCAN single point, 92 runs (spin-polarised): from 46 s (24 atoms, 160 k-points) to 5.4 min (48 atoms, 80 k-points) on 16 vCPUs, summing to 4.1 h.", "phonopy, phonon spectrum and thermal properties from given force constants (12 atoms): 2 s on 4 vCPUs (AMD EPYC).", "phonopy, phonon density of states from given force constants (12 atoms): 2 s on 4 vCPUs (AMD EPYC).", "Together these used 65 vCPU-hours."]}}